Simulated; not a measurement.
{"formula": "BaHfS3", "space_group": "R-3c", "property": "band gap under pressure", "method": {"name": "r²SCAN, from cells of slightly less and more volume with the shape and atoms relaxed, at 0 K", "program": "dft", "known_error": "In our tests of r²SCAN on nine mostly stiff crystals without moments, the gap's dE/d ln V was on average 1.0 eV from the measured one and its dE/dP 7 meV per GPa, though a soft crystal's error per GPa can be many times that."}, "notes": ["The slopes leave out spin–orbit coupling, which can change them.", "The remaining notes are on the crystal's structure and ground state.", "The gap in r²SCAN is typically 20 to 30% too narrow, by our tests.", "With spin–orbit coupling a gap in r²SCAN is usually too narrow, so it needn't be nearer the real one than the gap without."], "caution": "Some of these results are doubtful; see the notes after them.", "structure": {"cell": {"a": 7.092, "c": 17.005}, "sites": [["Ba", "6a", 0, 0, 0.25], ["Hf", "6b", 0, 0, 0], ["S", "18e", 0.4467, 0, 0.25]], "relaxed_in": "r²SCAN", "starting_structure": "a calculated one from the Alexandria database"}, "values": {"gap_slope_with_pressure_meV_per_GPa": null, "gap_slope_with_log_volume_eV": null, "least_direct_gap_slope_with_log_volume_eV": 2.05, "hydrostatic_bulk_modulus_GPa": 80.1}, "ground_state": {"method": "r²SCAN", "program": "dft", "energy_above_hull_meV_per_atom": 7, "band_gap_eV": 1.51, "band_gap_with_spin_orbit_eV": 1.41, "magnetic_order": "none"}, "notes_on_the_results": {"notes": ["With 2% less and more volume (steps of 0.02 in ln V), and the shape and atoms relaxed, the pressure changes by +1.67 and −1.54 GPa, which is a bulk modulus of 80.1 GPa. Each 1% of volume changes a by 0.29% and c by 0.43%.", "The r²SCAN gap changes by −43 meV when squeezed and by +15 meV when stretched. Those make no single slope, as the top of the valence bands moves to another k-point when stretched. The squeezed side alone gives a dE/d ln V of 2.13 eV and the stretched side 0.75, and neither counts as a result.", "The least direct gap changes by −43 meV when squeezed and by +39 meV when stretched, so its dE/d ln V is 2.05 eV and its dE/dP is −25.5 meV per GPa.", "Its elastic constants didn't settle whether the structure is mechanically stable, and these results are for it with its symmetry kept.", "The remaining notes are on the crystal's structure and ground state.", "The crystal lies 7 meV per atom above another structure of this formula, one from the Materials Project in space group Pnma."]}, "run_times": {"this_property": ["r²SCAN relaxation in a fixed cell, 5 runs (10 atoms, 196 k-points): from 4 s (1 step) to 11 s (3 steps) on 16 vCPUs, summing to 35 s.", "r²SCAN single point with band energies, 3 runs (10 atoms, 50 k-points): from 16 s (bands at 14 k-points) to 19 s (bands at 24 k-points) on 4 vCPUs (Intel Xeon), summing to 53 s.", "Together these used 13 vCPU-minutes."]}}